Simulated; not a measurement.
{"material": "amorphous SiO₂/largely crystalline HfO₂ with an oxide layer of 75% Ga and 25% Be", "family": "dipole layers between amorphous silica and largely crystalline hafnia", "design": {"dopant": "Be", "codopant": "Ga", "share": 75}, "added_cations_1e14_per_cm2": {"Be": 1.81, "Ga": 5.44}, "method": "Learned potentials made this structure. NEP89 quenched the two films, and PET-MAD relaxed them, and then, with every mass set to 25 u, melted the middle of the stack at 5000 K, held it at 3200 K for 4.5 ps, cooled it to 1400 K in 9 ps and then to 100 K, and relaxed it. r²SCAN at 500 eV (PAW, Γ point, dipole correction) then relaxed it for up to 12 steps, towards 0.12 eV/Å. Atoms tagged 0 stayed where the potentials put them, and those tagged 2 moved as one body. The undoped stacks' and crystalline oxides' values were calculated beforehand in the DFT code, with the same PAW files. A threshold shift is the vacuum step of a blank, which is the same stack with a layer of HfO₂, less this stack's.", "check_against_measurements": "This method missed its check: for six elements, differences between mean shifts were 0.32 V off, where 0.25 was allowed and predicting no change gives 0.44. That supports a large change's direction, and not its size. The other quantities are unchecked. No measured shift was compared for Be. No measured shift was compared for Ga.", "limits": "There is no silicon channel, gate metal or fixed charge, and the layer was put at the interface by hand. The potentials have no explicit long-range electrostatics. PET-MAD's energies favour large dipoles more than r²SCAN's do, so it probably exaggerates differences between layers. The slab's free faces can set its gap. The melt's height is fixed by an assumed volume for each oxide, which the added thickness mostly repeats.", "note": "This is one small glass. Its step scatters from glass to glass by 0.6 to 1.2 V, depending on the layer, so only the mean of many is a prediction. A state's shares are as the DFT code divides it among the atoms, and another division would give other shares.", "zero_of_the_shifts": "The blank only adds HfO₂ to HfO₂, which should shift nothing, yet its vacuum step lies 0.26 ± 0.05 V from that of the stack with no layer, for an unknown cause. So the zero of these shifts is unsure by about that much, and those from the blank were mostly more negative than the measured ones.", "threshold_shift_of_all_cells_V": {"mean": 0.163, "standard_error": 0.08, "cells": 128, "mean_from_the_stack_with_no_layer": 0.428}, "r2SCAN": {"vacuum_step_hafnia_less_silica_eV": -1.234, "slab_gap_eV": 3.483, "highest_filled_state_shares": {"Si": 0.0, "O": 0.95, "Hf": 0.05, "Ga": 0.0, "Be": 0.0}, "lowest_empty_state_shares": {"Si": 0.0, "O": 0.45, "Hf": 0.54, "Ga": 0.01, "Be": 0.0}, "threshold_shift_V": 0.074, "largest_force_left_eV_per_angstrom": 0.139, "dopants": {"Be": {"effective_coordination_number": 2.91, "oxygen_bond_angstrom": 1.537, "share_of_its_oxygens_on_Si": 0.5, "share_of_its_oxygens_on_Hf": 0.5}, "Ga": {"effective_coordination_number": 3.95, "oxygen_bond_angstrom": 1.866, "share_of_its_oxygens_on_Si": 0.33, "share_of_its_oxygens_on_Hf": 0.62}}, "Si_O_Si_bridges": 42, "oxygens_on_one_Si": 12, "O_O_bonds": 0}, "structure_from_the_learned_potentials": {"cell_angstrom": [10.5, 10.5, 29.0], "elements": "Si Si O O Si O Si O Si Si O O O O O O Si O O Si O O Si O O O O O Si O O O O Si O O Si Si O O Si O Si Si O O Si Si O O O O O O Si O O O O O O O Si O O Si O Si Si O O Si O O O O O O Hf O Hf O O O Hf O O O O O O O Hf O O Hf O O O Hf O Hf Hf Hf Hf O Hf O Hf Hf O Hf O O O O O Hf O O Hf Hf O O Hf Hf O O O O O O O O O Hf Hf O O O Hf O Hf Hf O Ga O Ga Ga Be O O O Ga O O O Ga Ga O O Be O", "tags": "0101000011100001110111100100111111100110000111000101011000111001111011102221111221112111112212221111212212212112212121122121211112111222112111121111111111111111111", "positions_angstrom": [[4.026, 0.804, 6.393], [9.786, 4.12, 14.476], [7.85, 9.579, 5.546], [7.688, 6.8, 10.141], [6.425, 9.243, 6.304], [7.815, 1.216, 8.76], [9.622, 6.257, 6.222], [5.628, 2.714, 9.04], [4.735, 7.999, 10.876], [2.725, 2.576, 10.835], [1.484, 5.551, 11.893], [0.784, 2.546, 5.702], [5.471, 4.987, 5.753], [0.204, 5.222, 5.521], [9.85, 6.064, 7.84], [5.253, 7.592, 9.391], [6.857, 2.004, 9.849], [1.948, 9.956, 9.812], [6.724, 6.075, 7.814], [6.378, 6.45, 9.292], [10.394, 4.508, 10.091], [3.566, 3.894, 10.415], [0.505, 4.294, 11.616], [9.876, 7.841, 5.875], [8.093, 5.905, 5.712], [4.312, 9.531, 10.914], [2.8, 4.302, 5.641], [1.184, 4.244, 7.714], [7.502, 7.115, 11.736], [0.878, 9.702, 15.065], [1.6, 6.29, 9.338], [2.187, 2.024, 9.424], [9.45, 5.539, 15.236], [4.722, 4.011, 9.313], [5.743, 5.106, 10.02], [3.598, 0.368, 7.926], [8.024, 10.09, 8.67], [1.927, 6.722, 10.88], [5.968, 7.721, 11.918], [4.524, 2.376, 6.236], [1.084, 0.961, 6.005], [5.212, 10.276, 5.92], [9.383, 9.387, 6.116], [8.844, 9.71, 11.676], [9.98, 4.207, 12.859], [3.691, 1.522, 11.546], [1.238, 4.073, 6.102], [2.177, 0.593, 8.715], [4.113, 4.438, 7.894], [2.816, 8.174, 16.84], [6.049, 7.687, 5.906], [3.476, 7.047, 11.187], [2.629, 0.649, 5.524], [8.038, 9.647, 10.238], [2.99, 7.346, 15.402], [6.734, 9.429, 7.906], [9.28, 9.691, 7.722], [1.032, 0.646, 7.592], [8.48, 3.204, 14.796], [1.434, 2.964, 11.711], [1.036, 8.0, 11.243], [10.432, 10.447, 5.423], [4.257, 4.004, 6.336], [8.656, 0.041, 13.086], [7.599, 5.741, 12.547], [1.249, 9.602, 11.232], [10.272, 10.23, 11.154], [0.467, 5.274, 8.734], [4.856, 0.408, 11.57], [8.626, 8.168, 12.181], [1.946, 10.061, 12.584], [6.55, 6.152, 6.219], [5.432, 9.741, 22.765], [7.898, 8.322, 21.422], [2.882, 9.865, 22.878], [4.786, 0.378, 15.694], [2.086, 6.508, 19.178], [0.218, 1.106, 20.919], [6.342, 6.518, 17.936], [10.405, 9.892, 22.921], [9.734, 1.318, 22.568], [6.168, 8.72, 15.286], [0.043, 8.026, 20.742], [6.791, 5.918, 15.989], [9.501, 4.655, 22.435], [9.11, 8.224, 14.864], [1.729, 3.127, 19.181], [9.754, 5.928, 18.456], [3.172, 3.336, 14.937], [0.029, 4.696, 20.739], [2.994, 6.522, 22.806], [7.922, 4.47, 21.251], [4.039, 2.07, 16.475], [0.497, 2.981, 22.715], [8.367, 6.348, 22.896], [6.654, 9.926, 21.195], [5.297, 8.39, 17.916], [5.494, 3.468, 15.648], [5.363, 4.952, 20.805], [3.475, 8.052, 18.832], [5.462, 1.266, 20.959], [5.949, 2.099, 19.045], [4.137, 8.204, 22.316], [1.827, 2.977, 21.189], [7.278, 3.854, 16.22], [2.65, 8.231, 20.902], [1.538, 9.928, 21.272], [7.031, 2.066, 17.266], [4.189, 1.018, 22.569], [8.755, 1.036, 18.096], [4.436, 6.132, 18.378], [9.559, 7.997, 22.473], [0.307, 6.408, 22.777], [7.54, 6.756, 19.55], [2.727, 4.769, 20.961], [9.731, 2.963, 17.991], [5.714, 1.708, 23.577], [3.004, 4.701, 18.683], [7.895, 2.429, 19.683], [8.584, 2.928, 23.277], [6.863, 6.296, 21.378], [8.924, 4.324, 19.266], [7.973, 0.838, 21.847], [2.032, 4.361, 16.992], [4.256, 4.905, 22.47], [9.382, 10.258, 14.924], [7.8, 7.946, 17.335], [2.112, 9.642, 19.005], [7.998, 10.435, 16.384], [3.413, 2.982, 22.639], [9.896, 9.914, 18.656], [2.199, 1.384, 16.959], [4.11, 6.206, 15.215], [5.485, 6.734, 22.752], [2.667, 1.113, 21.047], [1.62, 6.432, 21.208], [6.12, 9.99, 17.108], [4.823, 0.774, 18.073], [5.945, 4.261, 23.257], [7.203, 4.582, 18.164], [1.094, 9.919, 17.264], [7.081, 10.48, 19.064], [9.331, 7.831, 18.69], [6.774, 2.775, 22.337], [3.272, 8.637, 14.351], [6.669, 4.313, 11.893], [5.388, 0.113, 13.03], [4.876, 9.587, 14.346], [0.961, 2.759, 17.347], [1.941, 4.041, 15.459], [1.585, 6.665, 14.954], [10.24, 0.88, 16.599], [7.518, 3.095, 10.845], [4.506, 4.553, 14.436], [0.105, 8.064, 17.122], [6.131, 0.881, 10.732], [5.186, 4.179, 12.841], [7.527, 7.515, 15.45], [10.444, 7.047, 15.572], [4.466, 3.274, 18.242], [5.128, 8.416, 20.545], [1.955, 9.504, 13.962], [0.556, 3.443, 15.222]]}, "structure_after_r2SCAN": {"cell_angstrom": [10.5, 10.5, 29.0], "elements": "Si Si O O Si O Si O Si Si O O O O O O Si O O Si O O Si O O O O O Si O O O O Si O O Si Si O O Si O Si Si O O Si Si O O O O O O Si O O O O O O O Si O O Si O Si Si O O Si O O O O O O Hf O Hf O O O Hf O O O O O O O Hf O O Hf O O O Hf O Hf Hf Hf Hf O Hf O Hf Hf O Hf O O O O O Hf O O Hf Hf O O Hf Hf O O O O O O O O O Hf Hf O O O Hf O Hf Hf O Ga O Ga Ga Be O O O Ga O O O Ga Ga O O Be O", "tags": "0101000011100001110111100100111111100110000111000101011000111001111011102221111221112111112212221111212212212112212121122121211112111222112111121111111111111111111", "positions_angstrom": [[4.026, 0.804, 6.393], [9.724, 3.728, 14.175], [7.85, 9.579, 5.546], [7.616, 6.653, 10.237], [6.425, 9.243, 6.304], [7.815, 1.216, 8.76], [9.622, 6.257, 6.222], [5.628, 2.714, 9.04], [4.697, 8.078, 10.741], [2.718, 2.541, 10.859], [1.472, 5.53, 11.82], [0.784, 2.546, 5.702], [5.471, 4.987, 5.753], [0.204, 5.222, 5.521], [9.85, 6.064, 7.84], [5.262, 7.557, 9.328], [6.888, 2.052, 9.855], [1.926, 9.93, 9.79], [6.724, 6.075, 7.814], [6.342, 6.373, 9.298], [10.382, 4.48, 10.029], [3.539, 3.862, 10.426], [0.492, 4.27, 11.532], [9.876, 7.841, 5.875], [8.093, 5.905, 5.712], [4.452, 9.643, 10.626], [2.8, 4.302, 5.641], [1.184, 4.244, 7.714], [7.398, 7.124, 11.773], [0.956, 9.087, 14.908], [1.631, 6.267, 9.285], [2.171, 2.002, 9.45], [9.41, 5.06, 15.088], [4.691, 3.988, 9.322], [5.664, 5.092, 10.031], [3.598, 0.368, 7.926], [8.024, 10.09, 8.67], [1.882, 6.725, 10.821], [5.872, 7.781, 11.885], [4.524, 2.376, 6.236], [1.084, 0.961, 6.005], [5.212, 10.276, 5.92], [9.383, 9.387, 6.116], [8.855, 9.662, 11.669], [9.794, 4.188, 12.605], [3.674, 1.479, 11.57], [1.238, 4.073, 6.102], [2.177, 0.593, 8.715], [4.113, 4.438, 7.894], [2.796, 7.541, 16.642], [6.049, 7.687, 5.906], [3.396, 7.206, 11.107], [2.629, 0.649, 5.524], [8.054, 9.648, 10.234], [3.008, 6.761, 15.178], [6.734, 9.429, 7.906], [9.28, 9.691, 7.722], [1.032, 0.646, 7.592], [8.403, 2.811, 14.387], [1.424, 2.955, 11.719], [0.879, 7.94, 11.11], [10.432, 10.447, 5.423], [4.257, 4.004, 6.336], [8.64, -0.155, 13.143], [7.417, 5.849, 12.791], [1.245, 9.518, 11.2], [10.299, 10.233, 11.245], [0.467, 5.274, 8.734], [4.882, 0.405, 11.563], [8.605, 8.104, 12.097], [2.087, 9.751, 12.531], [6.55, 6.152, 6.219], [5.473, 8.95, 22.516], [7.938, 7.531, 21.173], [2.923, 9.074, 22.629], [4.898, -0.458, 15.542], [2.094, 5.74, 18.917], [0.249, 0.351, 20.66], [6.337, 5.762, 17.597], [10.446, 9.102, 22.672], [9.774, 0.527, 22.319], [6.342, 7.99, 14.928], [0.098, 7.26, 20.525], [6.759, 5.098, 15.684], [9.541, 3.865, 22.186], [9.152, 7.648, 14.621], [1.789, 2.307, 18.946], [9.742, 5.259, 18.297], [3.2, 2.611, 14.756], [0.07, 3.908, 20.49], [3.034, 5.731, 22.557], [7.962, 3.679, 21.002], [4.124, 1.248, 16.239], [0.538, 2.19, 22.466], [8.407, 5.557, 22.647], [6.694, 9.135, 20.946], [5.299, 7.61, 17.629], [5.515, 2.661, 15.422], [5.427, 4.073, 20.561], [3.522, 7.271, 18.61], [5.502, 0.475, 20.71], [5.935, 1.45, 18.824], [4.177, 7.413, 22.067], [1.867, 2.186, 20.94], [7.287, 3.054, 15.992], [2.69, 7.44, 20.653], [1.579, 9.137, 21.023], [7.098, 1.308, 17.08], [4.229, 0.227, 22.32], [8.787, 0.301, 18.025], [4.439, 5.353, 18.152], [9.6, 7.206, 22.224], [0.347, 5.617, 22.528], [7.469, 6.004, 19.271], [2.768, 3.978, 20.712], [9.741, 2.271, 17.828], [5.755, 0.917, 23.328], [2.954, 3.951, 18.369], [7.877, 1.665, 19.5], [8.625, 2.137, 23.028], [6.903, 5.505, 21.129], [8.922, 3.639, 19.031], [8.013, 0.047, 21.598], [1.881, 3.506, 16.739], [4.297, 4.114, 22.221], [9.462, 9.639, 14.814], [7.793, 7.16, 16.992], [2.187, 8.903, 18.838], [8.138, 9.72, 16.279], [3.454, 2.191, 22.39], [9.96, 9.169, 18.506], [2.304, 0.577, 16.758], [4.083, 5.564, 15.13], [5.526, 5.943, 22.504], [2.707, 0.322, 20.798], [1.661, 5.641, 20.959], [6.248, 9.173, 16.881], [4.967, 0.036, 17.874], [5.986, 3.47, 23.008], [7.198, 3.825, 17.91], [1.176, 9.169, 17.129], [7.199, 9.577, 18.861], [9.244, 7.152, 18.426], [6.815, 1.984, 22.088], [3.363, 8.05, 14.148], [6.835, 4.209, 12.008], [5.238, -0.144, 13.002], [5.05, 8.917, 14.034], [0.988, 1.864, 17.259], [1.876, 3.201, 15.193], [1.605, 6.152, 14.671], [10.351, 0.264, 16.546], [7.63, 3.207, 10.732], [4.506, 3.902, 14.381], [0.101, 7.391, 16.931], [6.218, 1.044, 10.924], [5.328, 3.813, 12.8], [7.604, 6.6, 14.936], [10.494, 6.522, 15.318], [4.442, 2.544, 17.954], [5.154, 7.632, 20.295], [2.08, 9.01, 13.835], [0.518, 2.939, 14.627]]}, "run_times": ["melt and quench of 2 cells with the learned potential PET-MAD, 64 runs (163 atoms): 2,956 to 6,486 s each on 4 vCPUs (AMD EPYC).", "r²SCAN relaxation, 128 runs (163 atoms): 114 to 1,093 s each on 16 vCPUs (AMD EPYC, Intel Xeon).", "HSE06 single point, 4 runs (163 atoms): 380 to 1,127 s each on 16 vCPUs (AMD EPYC, Intel Xeon)."]}